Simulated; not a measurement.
{"formula": "Ba4BiPO", "space_group": "I4mm", "property": "infrared spectrum", "method": {"name": "r²SCAN+rVV10, from the harmonic vibrations at Γ and the Born charges, with the response to a field in r²SCAN", "program": "dft", "known_error": "In our tests of r²SCAN on 200 measured infrared and Raman lines of 41 crystals, half of the frequencies were within 1.6% and nine in ten within 7%, soft ones worst, but no intensity was compared with a measurement."}, "notes": ["By symmetry, the optical modes are B1, seen in Raman spectra alone; and 5A1 + 6E, seen in both Raman and infrared spectra.", "Only a few kinds of bond are examined in naming a mode's motion, so it may also stretch others.", "The lines are at their harmonic, transverse frequencies. Stability away from Γ wasn't calculated. Intensities are areas, averaged over directions and for a mole of the formula as it's written. A relative one has the largest as 100, and is null where symmetry forbids the line. Brackets give the direction of the field that is absorbed. Only the main shares of the kinetic energy are given.", "The remaining notes are on the crystal's structure and ground state.", "The ground state's two gaps alone don't show whether spin–orbit coupling has inverted the bands.", "Without spin–orbit coupling, the gap in r²SCAN+rVV10 of a compound of Pb, Bi or Po can be far wider than the real one, as it is in PbTe and Bi₂Te₃.", "With spin–orbit coupling a gap in r²SCAN+rVV10 is usually too narrow, unless the bands are inverted, so it needn't be nearer the real one than the gap without."], "caution": "Some of these results are doubtful; see the notes after them.", "values": {"infrared_active_lines": 11, "strongest_line_cm-1": 242, "its_intensity_km_per_mol": 1106, "total_intensity_km_per_mol": 3926, "highest_polar_longitudinal_frequency_cm-1": 317, "lines": [{"frequency_cm-1": 34, "symmetry": "E (⊥ c)", "relative_intensity": 17, "raman_active": true, "kinetic_energy": "Ba 82%"}, {"frequency_cm-1": 52, "symmetry": "E (⊥ c)", "relative_intensity": 1, "raman_active": true, "kinetic_energy": "Ba 67%, Bi 29%"}, {"frequency_cm-1": 53, "symmetry": "B1", "relative_intensity": null, "raman_active": true, "kinetic_energy": "Ba 100%"}, {"frequency_cm-1": 72, "symmetry": "E (⊥ c)", "relative_intensity": 5, "raman_active": true, "kinetic_energy": "Ba 69%, Bi 29%"}, {"frequency_cm-1": 79, "symmetry": "A1 (∥ c)", "relative_intensity": 4, "raman_active": true, "kinetic_energy": "Ba 82%, Bi 15%"}, {"frequency_cm-1": 88, "symmetry": "A1 (∥ c)", "relative_intensity": 9, "raman_active": true, "kinetic_energy": "Bi 57%, Ba 41%"}, {"frequency_cm-1": 99, "symmetry": "E (⊥ c)", "relative_intensity": 78, "raman_active": true, "kinetic_energy": "Ba 63%, P 30%"}, {"frequency_cm-1": 118, "symmetry": "E (⊥ c)", "relative_intensity": 40, "raman_active": true, "kinetic_energy": "P 59%, Ba 40%"}, {"frequency_cm-1": 127, "symmetry": "A1 (∥ c)", "relative_intensity": 0, "raman_active": true, "kinetic_energy": "Ba 97%"}, {"frequency_cm-1": 197, "symmetry": "A1 (∥ c)", "relative_intensity": 46, "raman_active": true, "kinetic_energy": "P 93%"}, {"frequency_cm-1": 242, "symmetry": "E (⊥ c)", "relative_intensity": 100, "raman_active": true, "kinetic_energy": "O 89%", "motion": "stretches Ba–O"}, {"frequency_cm-1": 280, "symmetry": "A1 (∥ c)", "relative_intensity": 54, "raman_active": true, "kinetic_energy": "O 94%", "motion": "stretches Ba–O"}]}, "structure": {"cell": {"a": 5.148, "c": 18.263}, "sites": [["Ba", "2a", 0, 0, 0], ["Ba", "2a", 0, 0, 0.3603], ["Ba", "4b", 0, 0.5, 0.1601], ["Bi", "2a", 0, 0, 0.8055], ["P", "2a", 0, 0, 0.536], ["O", "2a", 0, 0, 0.1389]], "relaxed_in": "r²SCAN+rVV10", "starting_structure": "a calculated one from the Open Quantum Materials Database"}, "ground_state": {"method": "r²SCAN+rVV10", "program": "dft", "energy_above_hull_meV_per_atom": 2, "magnetic_order": "none"}, "notes_on_the_results": {"notes": ["The Born charges, as means over directions and each element's atoms, are 2.57 for Ba, −3.32 for Bi, −3.75 for P and −3.19 for O.", "Spin–orbit coupling may invert the bands, and these values, which leave it out, could then be far off."]}, "run_times": {"this_property": ["r²SCAN+rVV10 finite-difference Γ-point phonons with their ground state, 2 runs (7 atoms): 38 s (100 k-points) and 84 s (392 k-points) on 16 vCPUs (AMD EPYC).", "r²SCAN DFPT permittivity and Born charges with their ground state (7 atoms, 100 k-points, 600-point k-mesh for the density and further k-points of its own for the field's response): 57 s on 16 vCPUs (AMD EPYC).", "Together these used 48 vCPU-minutes."]}}